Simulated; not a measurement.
{"formula": "Zr2NbSn", "space_group": "P4/mmm", "property": "optical response and colour of a metal", "method": {"name": "r²SCAN", "program": "dft", "known_error": "In our tests on 21 metals, its reflectance near 633 nm missed the measured one by 4 percentage points in the median, but by 19 to 28 in copper, TiN and AuAl₂, and in an earlier test by 38 in VN."}, "notes": ["The spectrum is that of independent particles, without local fields or spin–orbit coupling. The free electrons' damping isn't calculated, but taken as 0.1 eV. The transitions between bands are smeared by 0.1 eV, and their lifetimes, which would smooth peaks and dips, are left out.", "A reflectance is a flat surface's at normal incidence, and the colour is that of its mirror reflection in daylight. They and ε are means over polarisations. The film is free-standing and has that mean ε, and the sunlight is AM1.5G. The sphere is far smaller than the wavelength, and a value for a range is a mean over photon energy.", "The lowest plasmon is taken as the first energy at which ε₁ rises through zero with an ε₂ under 2, or under 5 if that zero is sharp. The strongest peak of energy loss can lie far higher. Over 8 eV ε₁ often grazes zero, so the plasmon can be many eV wide, and another zero could have counted. Its energy hasn't been tested against measurement."], "values": {"unscreened_plasma_energy_of_free_electrons_eV": 3.82, "least_unscreened_plasma_energy_over_polarisations_eV": 3.53, "polarisation_of_plasmon_and_onset": "across c", "lowest_plasmon_eV": 17.31, "interband_onset_eV": null, "reflectance_percent": {"450 nm": 54, "550 nm": 53, "633 nm": 51, "650 nm": 52}, "permittivity_at_633_nm": {"ε1": 6.5, "ε2": 22}, "interband_ε2": {"0.5 eV": 48, "0.75 eV": 41, "1 eV": 31, "1.25 eV": 34, "1.5 eV": 28, "2 eV": 22, "3 eV": 18, "5 eV": 11}, "colour_CIELAB": {"L*": 78, "a*": -2, "b*": -1, "C*": 2}, "sunlight_absorbed_by_an_opaque_piece_percent": 43, "daylight_through_a_10_nm_film_percent": 20, "width_of_hyperbolic_range_eV": 0.0, "absorption_of_a_small_sphere_in_water_um2_per_um3": {"400 to 700 nm": 11, "700 to 1350 nm": 4.7}, "mean_interband_ε2_from_800_to_2500_nm": 36}, "structure": {"cell": {"a": 3.639, "c": 6.404}, "sites": [["Zr", "2g", 0, 0, 0.2414], ["Nb", "1c", 0.5, 0.5, 0], ["Sn", "1d", 0.5, 0.5, 0.5]], "relaxed_in": "r²SCAN", "starting_structure": "a calculated one from the Alexandria database"}, "ground_state": {"method": "r²SCAN", "program": "dft", "energy_above_hull_meV_per_atom": 90, "magnetic_order": "none"}, "notes_on_the_results": {"notes": ["The free electrons' plasma energy is 3.82 eV (4.0 across c and 3.5 along c). The plasmon is given for light polarised across c, where the crystal conducts best. That polarisation's ε₁ first rises through zero at 0.93 eV, but with an ε₂ of 33 that is too damped to count as a plasmon. The lowest zero that is sharp, or has little loss, is the plasmon at 17.31 eV.", "For light polarised across c, the ε₂ of the transitions between bands is already over 1 at 0.3 eV, the lowest energy that is looked at, so no onset is given. A clear window, in which it stays under 1 just above the plasmon, is looked for only where the plasmon lies under 5 eV.", "At 633 nm, depending on the polarisation, it reflects 53% across c and 47% along c, a contrast of 6 points.", "The absorption of a small sphere of it in water has no strong, clear peak between 0.5 and 5 eV, but rises to 46 μm² per μm³ by 5 eV. The sphere's plasmon needs ε₁ near −3.5 and a small ε₂.", "From 2.76 eV to 3.37 eV, ε₁ is negative for one polarisation and positive for another, and that is the widest of several such stretches. But to count as hyperbolic it has to be larger in size than ε₂ in both, and no such range is 0.05 eV wide. Within that stretch it comes nearest at 2.91 eV, where ε is −1.9 + 19i across c and 2.3 + 22i along c."]}, "run_times": {"this_property": ["r²SCAN single point with independent-particle optics (4 atoms, 720 k-points, 180-point k-mesh for the optics, 66 bands, k·p interpolation between the k-points): 39 s on 4 vCPUs (Intel Xeon)."]}}